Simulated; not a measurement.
{"material": "amorphous Fe₇₆B₁₆Zr₈", "nominal_atomic_percent": {"B": 16.0, "Fe": 76.0, "Zr": 8.0}, "how_its_cells_were_made": "The learned potential PET-OMat-S 1.0 cooled 4 melts of about 100 atoms (starting temperature 2800 to 3500 K) at 78 to 97 K/ps, with its pressure corrected to DFT's, to 45% of their starting temperature, and then to 300 K in a few ps. VASP, in r²SCAN at one k-point, with collinear spin from a ferromagnetic start, then relaxed each glass's atoms and volume at 0 K. So fast a quench leaves more disorder than a real glass has, and the composition may really crystallise or unmix.", "cell": "Number 1 of 4. One cell's values scatter about the glass's.", "atoms_in_the_cell": {"B": 16, "Fe": 76, "Zr": 8}, "structure": {"method": "A learned potential's quench, relaxed in r²SCAN by VASP.", "cubic_cell_side_angstrom": 10.564, "positions_angstrom": {"B": [[9.04, 0.9, 7.01], [1.38, 9.51, 8.82], [4.45, 6.56, 6.44], [1.06, 7.97, 6.37], [1.42, 9.49, 7.1], [7.8, 3.92, 7.99], [8.75, 1.26, 10.23], [5.85, 3.08, 5.14], [8.35, 6.43, 1.41], [3.98, 0.07, 5.51], [8.98, 9.75, 7.47], [4.89, 5.64, 10.05], [4.63, 2.68, 3.88], [7.99, 5.28, 0.17], [10.4, 2.55, 2.11], [6.99, 1.66, 10.35]], "Fe": [[3.41, 9.31, 9.98], [7.45, 10.37, 0.48], [9.76, 4.47, 0.98], [5.59, 1.31, 2.14], [9.85, 0.25, 1.43], [4.18, 9.47, 3.65], [9.2, 4.22, 6.36], [8.35, 2.22, 1.6], [10.31, 8.15, 8.04], [4.75, 8.7, 6.19], [9.82, 9.8, 9.82], [2.51, 9.06, 5.32], [7.16, 4.69, 4.76], [3.24, 6.72, 9.92], [5.81, 0.35, 6.76], [6.26, 6.22, 1.21], [4.42, 4.59, 5.63], [8.08, 3.28, 9.93], [0.43, 7.62, 4.45], [4.05, 2.15, 5.89], [5.48, 7.02, 8.19], [1.34, 4.12, 2.13], [8.13, 6.27, 7.27], [8.94, 8.17, 5.88], [5.15, 7.86, 0.03], [9.6, 3.73, 3.6], [9.88, 1.08, 3.63], [7.65, 0.13, 2.88], [1.28, 8.0, 10.06], [2.86, 7.9, 7.76], [8.11, 0.12, 5.37], [7.62, 2.4, 3.99], [1.45, 10.38, 0.2], [10.1, 2.07, 5.73], [2.94, 8.18, 1.57], [6.48, 6.89, 5.71], [9.83, 6.89, 0.0], [10.09, 6.24, 2.61], [3.78, 5.56, 1.51], [9.4, 2.58, 8.1], [1.28, 2.53, 3.98], [0.35, 8.44, 1.68], [5.49, 9.44, 8.69], [1.37, 6.09, 0.9], [7.08, 8.85, 7.06], [3.12, 4.15, 10.14], [2.42, 6.31, 5.82], [5.77, 0.86, 4.51], [2.04, 6.56, 3.14], [3.54, 10.56, 1.57], [8.39, 8.48, 1.56], [5.45, 4.35, 3.13], [6.27, 4.72, 6.91], [6.71, 8.95, 4.39], [7.68, 0.48, 8.53], [1.5, 1.39, 1.9], [3.03, 4.33, 3.86], [9.24, 5.14, 9.0], [10.47, 9.97, 5.72], [7.45, 2.36, 6.43], [0.07, 6.2, 6.6], [1.4, 9.95, 3.26], [5.87, 9.09, 1.94], [6.67, 5.25, 9.22], [3.3, 1.12, 3.77], [0.77, 4.95, 4.64], [7.42, 6.88, 3.26], [7.78, 4.61, 2.37], [3.46, 2.81, 1.98], [3.86, 5.21, 7.97], [3.2, 1.77, 10.36], [9.06, 6.06, 4.75], [5.24, 0.54, 10.37], [9.37, 9.13, 3.59], [0.31, 0.55, 7.94], [1.8, 0.84, 5.72]], "Zr": [[4.62, 6.88, 3.83], [1.16, 5.57, 8.83], [5.47, 2.65, 8.39], [3.23, 0.35, 7.93], [7.75, 7.97, 9.53], [5.71, 3.58, 0.64], [1.85, 3.38, 6.84], [0.44, 2.44, 10.22]]}}, "density": {"method": "The volume that VASP's r²SCAN gave after the learned potential's quench.", "known_error": "Against 31 measured amorphous metals it was 3% high on average, and its root-mean-square error in a change was 9%.", "g_per_cm3": 7.25}}